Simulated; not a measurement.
{"formula": "CoCO3", "space_group": "R-3c", "property": "relaxed structure and formation energy", "method": {"name": "r²SCAN+U (U = 2.3 eV on Co)", "program": "dft", "known_error": "On oxides and halides with a U in our tests, it missed measured formation enthalpies by 0.03 eV per atom and volumes by 1% on average. Its competing phases and elements may have used any of our builds. Put on one zero, their energies agreed within 0.13 meV per atom in nine of ten, but about one magnetic run in fifty ended in another state."}, "notes": ["A learned potential took the relaxation's first steps, and DFT finished it. No distortion of lower symmetry was looked for, except any that an order of spins or orbitals brings, so the crystal may be unstable against one.", "The hull is built from a list of measured and predicted phases of these elements, in the same method. Most of those were relaxed by a learned potential and then loosely by DFT, which in a few left the potential's cell as it was.", "The energies of the metals with a U, and of O₂, F₂ and Cl₂, each have a shift that is fitted to measured formation enthalpies.", "The formation energy is relative to Co's fitted energy, graphite and O₂'s fitted energy.", "Our list of phases has no other structure of this formula, so none was compared.", "In our tests on oxides, the gap in r²SCAN with a U missed measured ones by 0.5 eV on average, and was about as often too wide as too narrow.", "r²SCAN+U can choose the wrong magnetic order, or give one to a crystal that really has none."], "caution": "Some of these results are doubtful; see the notes after them.", "values": {"formation_energy_eV_per_atom": -1.523, "energy_above_hull_meV_per_atom": 0, "band_gap_eV": 3.24, "gap_is_direct": false, "least_direct_gap_eV": 3.48, "density_g_per_cm3": 4.22, "volume_Å3_per_atom": 9.37, "magnetic_order": "antiferromagnetic", "kind_of_order_is_decided_in_this_method": true, "net_moment_μB_per_formula_unit": 0.0, "dimensions_of_bonding": 3, "is_polar": false, "nearest_neighbours_Å": {"C–O": 1.29, "Co–O": 2.11}, "neighbours": {"Co": "6 O at 2.11 Å [CoO₆ octahedron]", "C": "3 O at 1.29 Å", "O": "1 C at 1.29 Å and 2 Co at 2.11 Å"}, "shortest_distances_of_other_pairs_Å": {"Co–Co": 3.66}, "lowest_mixture_of_other_formulas": [{"formula": "CO2", "space_group": "Pa-3", "share_of_atoms": 0.6, "formation_energy_eV_per_atom": -1.463, "structure_is_from": "the Materials Project"}, {"formula": "CoO", "space_group": "P6_3mc", "share_of_atoms": 0.4, "formation_energy_eV_per_atom": -1.233, "structure_is_from": "the Materials Project"}], "energy_above_that_mixture_meV_per_atom": -152}, "measured": ["Measured at an unlisted temperature: a = 4.662 Å and c = 14.963 Å (Pertlik, Acta Crystallographica C, 1986; COD 9007713). The relaxed volume is 0.2% smaller. In the measured cell, the relaxed fractional coordinates put every atom within 0.01 Å of its measured place.", "The measured magnetic order is antiferromagnetic, canted, with a weak spontaneous moment (quoted by Moskvin, arXiv:1909.08342, 2019).", "The measured bulk modulus is 125 GPa, at room temperature, by x-ray diffraction under pressure (Zhang and Reeder, American Mineralogist, 1999).", "The measured refractive index is 1.6, for visible light polarised along c (quoted by Fleischer et al., U.S. Geological Survey Bulletin 1627, 1984).", "The measured refractive index is 1.854, for light polarised in the basal plane, on a powder (Swanson et al., NBS Circular 539, 1960).", "A real order can be non-collinear, or repeat over a longer distance than any of the few arrangements that are calculated.", "Measured: density 4.1 g/cm³ (spherocobaltite).", "Measured: density 4.2159 g/cm³ (calcite type (cobalticalcite), 299 K, X-ray diffraction).", "Measured: density 4.13 g/cm³ (288 to 298 K).", "Measured: formation enthalpy -713 kJ/mol, or -1.478 eV/atom (298 K).", "Measured: formation enthalpy -723 kJ/mol.", "Measured: formation enthalpy -713 kJ/mol (298 K).", "Measured: volume 9.39 Å³/atom (diffraction)."], "structure": {"cell": {"a": 4.673, "c": 14.862}, "sites": [["Co", "6b", 0, 0, 0], ["C", "6a", 0, 0, 0.25], ["O", "18e", 0.275, 0, 0.25]], "relaxed_in": "r²SCAN+U (U = 2.3 eV on Co)", "before_relaxation": {"source": "a measured one from the Crystallography Open Database", "space_group": "R-3c", "cell": {"a": 4.662, "c": 14.963}, "sites": [["Co", "6b", 0, 0, 0], ["C", "6a", 0, 0, 0.25], ["O", "18e", 0.2766, 0, 0.25]]}}, "notes_on_the_results": {"notes": ["Through its 6 O, Co shares corners with 6 Co (Co–O–Co 120°) and 6 C. Through its 3 O, C shares corners with 6 Co.", "The CoO in the mixture lies 4 meV per atom below its usual form, which is in space group Fm-3m (COD 1533087).", "The relaxed crystal is itself among the listed phases, one from the Materials Project, and the Materials Project or the COD lists a sample in its space group.", "Occupations of the d shells' natural orbitals, out of 1 for each spin, with U = 2.3 eV on Co: Co, majority 1.00 × 3, 0.99 × 2 and minority 1.00 × 2, 0.10 × 2, 0.03.", "The electrons with a U may settle in several states, and this is the lowest that a search found in this cell.", "The band gap is indirect, from the zone-boundary point k = (0, 0.5, 1) to the zone-boundary point k = (0, 0, 1.5). The least direct gap lies at the zone-boundary point k = (0, 0.5, 1). Here k is in the reciprocal axes of the conventional cell."]}, "run_times": {"relaxation_and_ground_state": ["r²SCAN+U single point, 14 runs: from 4 s (10 atoms, 4×4×4 k-mesh, spin-polarised, light settings) to 17 s (20 atoms, 64 k-points, spin-polarised, light settings) on 4 vCPUs, summing to 2.0 min.", "r²SCAN+U single point (10 atoms, 448 k-points, spin-polarised): 3 s on one H100 GPU.", "r²SCAN+U search for the lowest filling of the orbitals, 2 runs (10 atoms, 25 k-points, spin-polarised, light settings): 5 to 42 s each on 4 vCPUs (AMD EPYC).", "r²SCAN+U relaxation (10 atoms, 108 k-points, spin-polarised, 6 steps): 7 s on 4 vCPUs (Intel Xeon 6975P-C).", "r²SCAN+U single point with band energies (10 atoms, 448 k-points, bands at 139 k-points, spin-polarised): 7 s on 16 vCPUs (AMD EPYC).", "r²SCAN+U single point with band energies (10 atoms, 448 k-points, bands at 51 k-points, spin-polarised): 12 s on 4 vCPUs (AMD EPYC 9R45).", "Together these used 14 vCPU-minutes and 3 s of an H100."]}}